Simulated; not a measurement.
{"formula": "MoCrMnGa", "space_group": "F-43m", "property": "optical response and colour of a metal", "method": {"name": "r²SCAN", "program": "dft", "known_error": "In our tests on 21 metals, its reflectance near 633 nm missed the measured one by 4 percentage points in the median, but by 19 to 28 in copper, TiN and AuAl₂, and in an earlier test by 38 in VN."}, "notes": ["The spectrum is that of independent particles, without local fields or spin–orbit coupling. The free electrons' damping isn't calculated, but taken as 0.1 eV. The transitions between bands are smeared by 0.1 eV, and their lifetimes, which would smooth peaks and dips, are left out.", "A reflectance is a flat surface's at normal incidence, and the colour is that of its mirror reflection in daylight. They and ε are means over polarisations. The film is free-standing and has that mean ε, and the sunlight is AM1.5G. The sphere is far smaller than the wavelength, and a value for a range is a mean over photon energy. The dip is the lowest clear local minimum from 390 to 750 nm, and its place is only rough.", "These are the figures of the magnetic order that is given, and can change much with that order. The plasma energy and colour can be far off if the moments are false.", "The lowest plasmon is taken as the first energy at which ε₁ rises through zero with an ε₂ under 2, or under 5 if that zero is sharp. The strongest peak of energy loss can lie far higher. Over 8 eV ε₁ often grazes zero, so the plasmon can be many eV wide, and another zero could have counted. Its energy hasn't been tested against measurement.", "The remaining notes are on the crystal's structure and ground state.", "r²SCAN puts the magnetic metals Cr, Fe and Co too low in energy beside many of their compounds, so one that has been made can seem unstable, most of all where that element is among its competing phases.", "r²SCAN can give a metal moments that are too large, or that the real one lacks, and can choose the wrong order."], "values": {"unscreened_plasma_energy_of_free_electrons_eV": 3.7, "lowest_plasmon_eV": 15.82, "interband_onset_eV": null, "reflectance_percent": {"450 nm": 52, "550 nm": 51, "633 nm": 53, "650 nm": 51}, "permittivity_at_633_nm": {"ε1": 11, "ε2": 25}, "dip_in_reflectance": {"wavelength_nm": 490, "reflectance_percent": 49}, "interband_ε2": {"0.5 eV": 23, "0.75 eV": 18, "1 eV": 24, "1.25 eV": 27, "1.5 eV": 29, "2 eV": 25, "3 eV": 23, "5 eV": 10}, "colour_CIELAB": {"L*": 77, "a*": 2, "b*": 0, "C*": 2}, "sunlight_absorbed_by_an_opaque_piece_percent": 47, "daylight_through_a_10_nm_film_percent": 19, "absorption_of_a_small_sphere_in_water_um2_per_um3": {"400 to 700 nm": 9.5, "700 to 1350 nm": 3.9}, "mean_interband_ε2_from_800_to_2500_nm": 23}, "structure": {"cell": {"a": 6.136}, "sites": [["Mo", "4a", 0, 0, 0], ["Cr", "4c", 0.25, 0.25, 0.25], ["Mn", "4d", 0.75, 0.75, 0.75], ["Ga", "4b", 0.5, 0.5, 0.5]], "relaxed_in": "r²SCAN", "starting_structure": "a calculated one from the Open Quantum Materials Database"}, "ground_state": {"method": "r²SCAN", "program": "dft", "energy_above_hull_meV_per_atom": 176, "magnetic_order": "ferrimagnetic"}, "notes_on_the_results": {"notes": ["The mean ε₁ first rises through zero at 0.66 eV, but with an ε₂ of 20 that is too damped to count as a plasmon. The lowest zero that is sharp, or has little loss, is the plasmon at 15.82 eV.", "Up to 8 eV, the mean ε₂ of the transitions between bands has a local peak of 29 at 1.5 eV. It is already over 1 at 0.3 eV, the lowest energy that is looked at, so no onset is given. A clear window, in which it stays under 1 just above the plasmon, is looked for only where the plasmon lies under 5 eV.", "The absorption of a small sphere of it in water has no strong, clear peak between 0.5 and 5 eV, but rises to 51 μm² per μm³ by 5 eV. The sphere's plasmon needs ε₁ near −3.5 and a small ε₂."]}, "run_times": {"this_property": ["r²SCAN single point with independent-particle optics (4 atoms, 16×16×16 k-mesh, 65 bands, k·p interpolation between the k-points, spin-polarised): 2.7 min on 4 vCPUs (Intel Xeon)."]}}